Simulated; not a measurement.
{"formula": "CeMn2Ge4O12", "space_group": "P4/nbm", "property": "relaxed structure and formation energy", "method": {"name": "r²SCAN+U (U = 1 eV on Ce and 1.7 eV on Mn)", "program": "dft", "known_error": "On oxides and halides of Ce and uranium in our tests, it missed measured formation enthalpies by 0.04 eV per atom on average."}, "notes": ["A learned potential took the relaxation's first steps, and DFT finished it. No distortion of lower symmetry was looked for, except any that an order of spins or orbitals brings, so the crystal may be unstable against one.", "The hull is built from a list of measured and predicted phases of these elements, in the same method. Most of those were relaxed by a learned potential and then loosely by DFT, which in a few left the potential's cell as it was.", "The energies of the metals with a U, and of O₂, F₂ and Cl₂, each have a shift that is fitted to measured formation enthalpies.", "A label such as O1 counts that element's sites, in the structure's order.", "The formation energy is relative to Ce's fitted energy, Mn's fitted energy, diamond Ge and O₂'s fitted energy.", "Our list of phases has no other structure of this formula, so none was compared.", "Its gap is called direct or indirect in the zone of the magnetic cell, which is twice as large as the crystal's primitive cell and folds its bands.", "In our tests on oxides of divalent Mn or Ni, the gap in r²SCAN with a U was mostly too narrow, by up to 1.8 eV.", "r²SCAN+U can choose the wrong magnetic order, or give one to a crystal that really has none."], "values": {"formation_energy_eV_per_atom": -2.252, "energy_above_hull_meV_per_atom": 0, "band_gap_eV": 0.63, "gap_is_direct": true, "least_direct_gap_eV": 0.63, "density_g_per_cm3": 5.08, "volume_Å3_per_atom": 12.61, "magnetic_order": "antiferromagnetic", "kind_of_order_is_decided_in_this_method": true, "net_moment_μB_per_formula_unit": 0.0, "dimensions_of_bonding": 3, "is_polar": false, "nearest_neighbours_Å": {"Ge–O": 1.74, "Mn–O": 2.13, "Ce–O": 2.35}, "neighbours": {"Ce": "8 O at 2.35 Å [CeO₈ square antiprism]", "Mn": "6 O (4 at 2.13 and 2 at 2.43 Å) [MnO₆ octahedron, uneven bonds, angles 82 to 98°]", "Ge": "4 O (2 at 1.74 and 2 at 1.79 Å) [GeO₄ tetrahedron, angles 105 to 120°]", "O1": "2 Ge at 1.79 Å (123° apart) and 1 Mn at 2.43 Å", "O2": "1 Ge at 1.74 Å, 1 Mn at 2.13 Å and 1 Ce at 2.35 Å"}, "shortest_distances_of_other_pairs_Å": {"Ge–Ge": 3.15, "Mn–Ge": 3.49, "Ce–Mn": 3.49, "Ce–Ge": 3.66}, "lowest_mixture_of_other_formulas": [{"formula": "MnGeO3", "space_group": "R-3", "share_of_atoms": 0.526, "formation_energy_eV_per_atom": -1.996, "structure_is_from": "the Materials Project"}, {"formula": "GeO2", "space_group": "P4_2/mnm", "share_of_atoms": 0.316, "formation_energy_eV_per_atom": -1.917, "structure_is_from": "the Materials Project"}, {"formula": "CeO2", "space_group": "Fm-3m", "share_of_atoms": 0.158, "formation_energy_eV_per_atom": -3.768, "structure_is_from": "the Materials Project"}], "energy_above_that_mixture_meV_per_atom": -1}, "structure": {"origin_choice": 2, "cell": {"a": 9.876, "c": 4.912}, "sites": [["Ce", "2a", 0.25, 0.25, 0], ["Mn", "4e", 0, 0, 0], ["Ge", "8l", 0.5245, 0.25, 0.5], ["O", "8m", 0.1303, 0.8697, 0.3279], ["O", "16n", 0.0633, 0.1658, 0.2451]], "relaxed_in": "r²SCAN+U (U = 1 eV on Ce and 1.7 eV on Mn)", "before_relaxation": {"source": "a calculated one from the Materials Project", "space_group": "P4/nbm", "origin_choice": 2, "cell": {"a": 9.989, "c": 4.969}, "sites": [["Ce", "2a", 0.25, 0.25, 0], ["Mn", "4e", 0, 0, 0], ["Ge", "8l", 0.524, 0.25, 0.5], ["O", "8m", 0.13, 0.87, 0.327], ["O", "16n", 0.0637, 0.1666, 0.244]]}}, "measured": ["The measured Néel temperature of its Mn atoms is 7.6 K (quoted by Fang et al., arXiv:2403.02295, 2024)."], "notes_on_the_results": {"notes": ["Through its 8 O, Ce shares edges with 4 Mn, and corners with 8 Ge. Through its 6 O, Mn shares edges with 2 Ce, and corners with 8 Ge. Through its 4 O, Ge shares corners with 2 Ce, 4 Mn and 2 Ge (Ge–O–Ge 123°).", "The relaxed crystal is itself among the listed phases, one from the Materials Project, and the Materials Project or the COD lists a sample in its space group.", "Occupations of the f and d shells' natural orbitals, out of 1 for each spin, with U = 1 eV on Ce and 1.7 eV on Mn: Ce, majority 0.09, 0.07, 0.06, 0.05 × 4 and minority 0.07 × 2, 0.06, 0.05 × 2, 0.03 × 2; Mn, majority 1.00 × 2, 0.99 × 2, 0.98 and minority 0.10, 0.06, 0.03, 0.02 × 2."]}, "run_times": {"relaxation_and_ground_state": ["The learned potential PET-OMat, first guess at the structure, which DFT may not use (38 atoms): 9 s on 4 vCPUs (AMD EPYC).", "r²SCAN+U single point, 2 runs (38 atoms, 24 k-points, spin-polarised): 1.8 to 1.9 min each on 4 vCPUs (AMD EPYC).", "r²SCAN+U single point, 23 runs (spin-polarised): from 27 s (38 atoms, 48 k-points, light settings) to 7.0 min (76 atoms, 54 k-points, light settings) on 16 vCPUs (AMD EPYC), summing to 43 min.", "r²SCAN+U search for the lowest filling of the orbitals (38 atoms, 8 k-points, spin-polarised, light settings): 95 s on 4 vCPUs (AMD EPYC).", "r²SCAN+U relaxation (38 atoms, 54 k-points, spin-polarised, 5 steps): 2.3 min on 16 vCPUs (AMD EPYC).", "r²SCAN+U single point with band energies, 2 runs (76 atoms, 54 k-points, spin-polarised): 2.4 min (bands at 6 k-points) and 4.7 min (bands at 24 k-points) on 16 vCPUs (AMD EPYC).", "Together these used 14 vCPU-hours."]}}